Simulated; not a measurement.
{"subject": "Diffusion of one Ge adatom on V(110)", "series": ["Adatoms on V(110), in which the adatom changes", "Ge adatoms on metals' bcc (110) faces, in which the substrate's metal changes"], "substrate": "The cell has V₆₄ and one adatom, in 10.25 × 10.25 Å at 109°, and is 21.7 Å high. It was cut from the bcc crystal (a = 2.959 Å in PBEsol), with close-packed rows along x, and its lowest 32 atoms are held. The clean slab was relaxed in each semilocal method, also from one random shake, which found nothing lower by over 0.02 eV. No other reconstruction was tried, whatever the real face does.", "method": {"PBEsol": "Plane-wave PAW in the DFT code, with a cutoff of 420 eV (the middle of a smooth one), 3 × 3 k-points centred on Γ, Gaussian smearing of 0.15 eV extrapolated to zero, and a dipole correction. Sites and saddles were run without spin, unless a test of each found a lower magnetic state. Each site and saddle is converged to 0.03 eV/Å on DFT's own forces, and each saddle's DFT curvature along its path is negative or nearly zero, unless a doubt says otherwise. Forces had an SCF tolerance of 1e-6 eV an atom, which is looser than the default. Each energy had the default, and the program's search for lower electronic states. In a magnetic slab that search keeps the order of the slab's moments.", "r²SCAN+rVV10": "Converged in the same way at its own lattice constant (+0.6%), with a cutoff of 450 eV. Its points began at PBEsol's, and it had no search of its own for other sites or paths.", "RPBE": "Converged in the same way at its own lattice constant (+2.1%), with a cutoff of 420 eV. Its points began at PBEsol's, and it had no search of its own for other sites or paths.", "search": "The learned potential PET-OMat-S v1.0.0 and then PET-OMAD-S v1.0.0, corrected to this case's 15 PBEsol points, proposed the structures. From 6 unlike places it found 1 site and traced 2 paths between sites, and 1 exchange with one surface atom, of which DFT followed the lowest if it came within about 0.6 eV of the hops. Every energy here is DFT's, but which sites a saddle joins, and the stability of each point in other directions, rest on that corrected potential. An exchange that DFT didn't follow can still end far below the adatom's lowest site.", "left_out": "The energies have no zero-point or thermal part, and no spin–orbit coupling. The cell is neutral, and the surface has no defects but those named."}, "known_errors": ["Against 87 measured barriers on flat faces, mostly of metals, r²SCAN+rVV10's median error is 26% (0.08 eV), more often too high than too low, which misses our mark of 20%. Between cases that share an adatom or a substrate and differ by over 0.1 eV, it has the right order in 169 of 186 pairs, with a mean error of 47% of the mean difference. The measurements have errors too, and those of different laboratories sometimes differ severalfold. On the 67 that all three have, the median errors are 25% in r²SCAN+rVV10, 26% in PBEsol and 19% in RPBE.", "Against 26 measured adsorption energies of metal atoms, nearly all on metals, r²SCAN+rVV10's median error is 26% (0.53 eV; always guessing the measured median gives 15%), and it binds too strongly in 21. That misses our mark of 10%.", "A harder search from other starts, begun on another potential, was made for 24 random cases of this sort. It changed none of 31 barriers by over 0.03 eV, and 2 more had a value in only one of the searches. Rearranged structures are only met by chance, and it met one over 0.1 eV below the usual search's lowest in 1 of those cases. In one its lowest site was 1.6 eV (20%) higher.", "In 15 random cases on flat metals, two more layers with a finer k-mesh and more vacuum changed barriers by a mean of 0.01 eV (2% of their mean size) and at most 0.03 eV, and adsorption energies by a mean of 0.04 eV (1% or less of their mean size) and at most 0.14 eV. In 1 case the larger cell gave no barrier. In one more the two cells' lowest sites were unlike structures, 2.8 eV apart.", "In 11 random cases on flat metals, a wider cell changed barriers by a mean of 0.01 eV (3% of their mean size) and at most 0.07 eV, and adsorption energies by a mean of 0.04 eV (1% of their mean size) and at most 0.11 eV. In one more the two cells' lowest sites were unlike structures, 1.1 eV apart."], "meanings": "An adsorption energy is from the clean slab and the free atom, and is negative where the atom binds. A barrier for hopping is the highest saddle on the lowest route that was found from the adatom's lowest site to a copy of it, less that site's energy. A structure counts as rearranged, and not as a site, if an atom of the slab has left its place, or if the adatom lies over 2 Å below where it would touch the slab from above (by covalent radii).", "doubts": ["Some of these results are doubtful; see the notes after them."], "energies_eV": {"barrier for hopping, in the easiest direction": {"PBEsol": 0.162, "r²SCAN+rVV10": 0.28, "RPBE": 0.183}, "adsorption energy": {"PBEsol": -4.903, "r²SCAN+rVV10": -4.663, "RPBE": -4.11}}, "agreement_between_methods": ["The barrier for hopping spans 0.118 eV among these 3 methods, or 57% of their mean size.", "The adsorption energy spans 0.793 eV among these 3 methods, or 17% of their mean size.", "They agree on the sign of each energy that more than one of them gives."], "rates_per_second": {"about": "At 25, 100, 250 and 400 °C, for crossing one copy of that saddle from the site that its barrier counts from, by transition-state theory with no tunnelling or recrossing. Every method takes PBEsol's prefactors, which treat the adatom alone, on a held slab, as a quantum harmonic oscillator. The prefactors haven't been checked against measurements, and an error of 0.1 eV in a barrier changes a rate 49-fold at 25 °C and 5.6-fold at 400 °C.", "hopping, in the easiest direction": {"prefactor": "2.7e12, 2.6e12, 2.6e12, 2.6e12 (from vibrations of 2.5, 4.4 and 5.3 THz at the site, and 4.0 and 5.3 THz across the saddle)", "note": "The barrier is under 3 kT from 400 °C in PBEsol. The motion is then no longer by separate hops, and the rate is only a scale.", "PBEsol": "4.8e9, 1.7e10, 7.3e10, 1.6e11", "r²SCAN+rVV10": "4.9e7, 4.4e8, 5.3e9, 2.1e10", "RPBE": "2.1e9, 8.9e9, 4.6e10, 1.1e11", "fastest_over_slowest": "99, 39, 14, 7.6"}}, "routes_in_PBEsol": {"barrier for hopping, in the easiest direction": "Routes of this height span the whole plane. On the corrected potential one of them has 1 move, of 2.6 Å, and advances by (0.8, -2.4) Å."}, "sites_and_saddles_in_PBEsol": {"lowest site": {"place": "a long bridge (the lattice's own site)", "nearest_neighbours_A": "2 V at 2.41, 1 V at 2.69, 1 V at 2.70", "height_over_the_clean_slab's_outermost_atom_A": 1.71, "most_displaced_atom_of_the_slab": "V, by 0.16 Å", "adatom's_Bader_charge_e": -0.64, "adatom's_Hirshfeld_moment_muB": 0.0, "change_in_the_work_function_eV": -0.01, "atoms_around_the_adatom_A": "Ge 0.00 0.00 0.00; V -0.94 -1.32 -1.77; V 0.93 1.33 -1.77; V 1.76 -1.24 -1.62; V -1.76 1.25 -1.62; V 0.00 0.00 -3.66; V 3.43 1.18 -1.67; V 0.04 -3.63 -1.67; V -3.44 -1.17 -1.67; V -0.04 3.64 -1.67"}, "saddle of the hop": {"energy_over_the_lowest_site_eV": 0.162, "place": "a short bridge", "nearest_neighbours_A": "2 V at 2.41, 1 V at 2.86, 1 V at 2.87", "height_over_the_clean_slab's_outermost_atom_A": 1.79, "most_displaced_atom_of_the_slab": "V, by 0.24 Å", "adatom's_Bader_charge_e": -0.59, "adatom's_Hirshfeld_moment_muB": 0.0, "change_in_the_work_function_eV": -0.02, "adatom's_rough_share_of_the_motion_along_the_path": 0.92, "atoms_around_the_adatom_A": "Ge 0.00 0.00 0.00; V -0.52 1.41 -1.88; V 0.53 -1.41 -1.88; V -2.01 -1.15 -1.67; V 2.02 1.15 -1.67; V -3.02 1.24 -1.76; V 3.03 -1.24 -1.76; V -1.28 -0.01 -3.75; V 1.29 0.01 -3.75; V -1.32 -3.57 -1.76; V 1.33 3.57 -1.76"}}, "clean_surface": {"work_function_eV": {"PBEsol": 4.88, "r²SCAN+rVV10": 4.93, "RPBE": 4.61}, "top_layer's_d_band_centre_from_the_Fermi_level_eV": {"PBEsol": {"V": 0.76}}, "largest_Hirshfeld_moment_of_an_atom_muB": {"PBEsol": 0.0, "r²SCAN+rVV10": 1.69, "RPBE": 0.61}}, "free_atom": {"moment_muB": {"PBEsol": 2.0, "r²SCAN+rVV10": 2.0, "RPBE": 2.0}}, "notes_on_the_results": {"doubts": ["The clean slab is magnetic in r²SCAN+rVV10 (up to 1.69 μB on an atom) and RPBE (up to 0.61 μB on an atom), but not in PBEsol. That magnetism may be an error of the functional, which its values then carry."]}, "run_times": ["r²SCAN+rVV10 relaxation of a bulk metal in the DFT code (1 atoms): 10 s on 8 vCPUs (AMD EPYC).", "r²SCAN+rVV10 relaxation of a clean slab (64 atoms): 3,314 s on 16 vCPUs (AMD EPYC).", "PBEsol relaxation of a bulk metal in the DFT code (1 atoms): 11 s on 8 vCPUs (AMD EPYC).", "PBEsol relaxation of a clean slab, 2 runs (64 atoms): 143 to 254 s each on 16 vCPUs (AMD EPYC).", "search for sites and paths on the learned potential PET-OMat-S v1.0.0 (65 atoms): 223 s on 8 vCPUs (AMD EPYC).", "PBEsol single points that steer the search in the DFT code, 2 runs (65 atoms): 11 to 15 s each on one H100.", "search for sites and paths on the learned potential PET-OMAD-S v1.0.0, corrected to the DFT points so far, 2 runs (65 atoms): 218 to 223 s each on 8 vCPUs (AMD EPYC, Intel Xeon).", "PBEsol points that settle a minimum, and its search for lower states, in the DFT code (65 atoms): 56 s on one H100.", "PBEsol points that settle a saddle, and its search for lower states, in the DFT code (65 atoms): 51 s on one H100.", "PBEsol single point of a clean slab, with the search for lower states, in the DFT code (64 atoms): 211 s on 16 vCPUs (AMD EPYC).", "PBEsol states of a free atom in the DFT code (1 atoms): 44 s on 8 vCPUs (Intel Xeon).", "PBEsol single points for the adatom's vibrations in the DFT code, 2 runs (65 atoms): 17 to 19 s each on one H100.", "r²SCAN+rVV10 single point of a clean slab, with the search for lower states, in the DFT code (64 atoms): 367 s on 16 vCPUs (AMD EPYC).", "r²SCAN+rVV10 states of a free atom in the DFT code (1 atoms): 199 s on 8 vCPUs (Intel Xeon).", "r²SCAN+rVV10 points that settle a minimum, and its search for lower states, in the DFT code (65 atoms): 45 s on one H100.", "r²SCAN+rVV10 points that settle a saddle, and its search for lower states, in the DFT code (65 atoms): 55 s on one H100.", "RPBE relaxation of a bulk metal in the DFT code (1 atoms): 10 s on 8 vCPUs (AMD EPYC).", "RPBE relaxation of a clean slab, 2 runs (64 atoms): 353 to 383 s each on 16 vCPUs (AMD EPYC).", "RPBE single point of a clean slab, with the search for lower states, in the DFT code (64 atoms): 347 s on 16 vCPUs (AMD EPYC).", "RPBE states of a free atom in the DFT code (1 atoms): 73 s on 8 vCPUs (AMD EPYC 9755).", "RPBE points that settle a minimum, and its search for lower states, in the DFT code (65 atoms): 53 s on one H100.", "RPBE points that settle a saddle, and its search for lower states, in the DFT code (65 atoms): 42 s on one H100."]}